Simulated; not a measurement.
{"formula": "KNiIrBr6", "space_group": "P312", "property": "Bader charges", "method": {"name": "r²SCAN+U+rVV10 (U = 2.4 eV on Ni), with Bader's analysis of the density", "program": "our DFT code", "known_error": "In our tests on over 100 crystals, our DFT code's and VASP's mean charges of an element differed by 0.01 e in the median, and by about 0.3 e at most, in perchlorates, where our DFT code's match a calculation with all the electrons."}, "notes": ["A Bader charge is not an oxidation state: in a salt it's usually smaller, and in an alloy it also counts how the atoms share the space.", "Our own script averages the atoms' charges, and gives any maximum of the density on a bond between two like atoms of a non-metal or metalloid to those atoms.", "The values leave out spin–orbit coupling.", "The remaining notes are on the crystal's structure and ground state.", "In our tests on five chlorides and bromides, the gap in r²SCAN with a U was up to 1.5 eV too narrow.", "With spin–orbit coupling a gap in r²SCAN+U+rVV10 is usually too narrow, so it needn't be nearer the real one than the gap without.", "r²SCAN+U+rVV10 can choose the wrong magnetic order, or give one to a crystal that really has none."], "caution": "The crystal's structure or ground state is in some doubt; see the notes after the results.", "structure": {"cell": {"a": 6.502, "c": 7.226}, "sites": [["K", "1a", 0, 0, 0], ["Ni", "1d", "1/3", "2/3", 0.5], ["Ir", "1f", "2/3", "1/3", 0.5], ["Br", "6l", 0.3652, 0.0069, 0.3032]], "relaxed_in": "r²SCAN+U+rVV10 (U = 2.4 eV on Ni)", "starting_structure": "a calculated one from the Alexandria database"}, "values": {"mean_charges_e": {"K": 0.86, "Ni": 1.01, "Ir": 0.72, "Br": -0.43}, "mean_basin_volumes_Å3": {"K": 22.4, "Ni": 11.1, "Ir": 16.4, "Br": 34.4}}, "ground_state": {"method": "r²SCAN+U+rVV10", "program": "our DFT code", "energy_above_hull_meV_per_atom": 39, "magnetic_order": "ferromagnetic", "kind_of_order_is_decided_in_this_method": false}, "notes_on_the_results": {"notes": ["The basins leave out 3% of the cell, where the density is under 0.001 electrons per bohr³.", "The remaining notes are on the crystal's structure and ground state.", "The magnetic order is undecided, since the lowest states are too close to rank with confidence.", "The gap depends on the order: in r²SCAN+U+rVV10 and on the same k-points, another state, with opposed spins and no net moment, has a gap that is 0.06 eV wider."]}, "run_times": {"this_property": ["Our DFT code, r²SCAN+U+rVV10 single point with Bader charges (9 atoms, 192 k-points, spin-polarised): 20 s on 16 vCPUs (AMD EPYC)."]}}